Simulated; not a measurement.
{"formula": "MnPd", "space_group": "P4/mmm", "property": "relaxed structure and ground state", "method": {"name": "LDA", "program": "dft", "in_general": "The crystal is relaxed with density functional theory in a plane-wave PAW code, using LDA, the local density approximation, with spin. DFT starts from a learned potential's guess (PET-MAD or PET-OMat) where that lies near the starting structure, and from the starting structure too where the guess goes far. A few collinear magnetic orders are tried wherever a moment survives, and the relaxation keeps the starting symmetry unless such an order lowers it. All this is at 0 K, for perfectly ordered crystals, without zero-point energy, spin–orbit coupling, a Hubbard U or long-range dispersion forces.", "caveats": ["Its PAW files were made for PBE, and in tests two programs' LDA formation energies typically differed by 0.01 eV per atom, and by 0.02 in oxides."]}, "structure": {"cell": {"a": 2.694, "c": 3.651}, "sites": [["Mn", "1a", 0, 0, 0], ["Pd", "1d", 0.5, 0.5, 0.5]], "relaxed_in": "LDA", "starting_structure": "a calculated one from the Materials Project", "before_relaxation": {"space_group": "Pm-3m", "cell": {"a": 3.11}, "sites": [["Mn", "1a", 0, 0, 0], ["Pd", "1b", 0.5, 0.5, 0.5]]}}, "values": {"volume_Å3_per_atom": 13.25, "density_g_per_cm3": 10.11, "formation_energy_eV_per_atom": -0.059, "band_gap_eV": 0.0, "magnetic_order": "antiferromagnetic", "net_spin_moment_μB_per_formula_unit": 0.0, "largest_atomic_spin_moment_μB": 3.39}, "measured": ["Measured at an unlisted temperature: a = 2.877 Å and c = 3.585 Å (Philosophical Magazine, Serie 8 16, 1063, 1967; COD 1522067). The relaxed volume is 10.7% smaller."], "notes_on_the_results": {"notes": ["Relaxed MnPd: space group P4/mmm, 2 atoms in the primitive cell, 13.25 Å³ per atom, 10.11 g/cm³", "The crystal began in space group Pm-3m with 2 atoms in the primitive cell, and lost some of that symmetry.", "Neighbours: Mn has 8 Pd at 2.64 Å and 4 Mn at 2.69 Å [cuboctahedron]. Pd has 8 Mn at 2.64 Å and 4 Pd at 2.69 Å [cuboctahedron].", "Formation energy: −0.059 eV per atom, from α-Mn (space group I-43m) and fcc Pd (space group Fm-3m).", "Magnetism: antiferromagnetic, with no net moment. Spins are opposed in all of the Mn–Mn pairs at 2.69 Å and in none at 3.65 Å. The spins form alternating (110) layers, 1.9 Å apart. The moments within atomic spheres, whose radii are about 0.4 of each atom's shortest bond and so grow with it, are Mn ±3.39 μB.", "This is the lowest state found from eight collinear starts. On the structure relaxed from parallel spins, rougher runs with fewer k-points give the states these energies in meV per Mn, by the share of Mn–Mn pairs that are opposed: all at 3.03 Å and none at 4.28 Å, −110; this order (2/3 at 3.03 Å and 2/3 at 4.28 Å), −78; 2/3 at 3.03 Å and half at 4.28 Å, −76; 5/6 at 3.03 Å and 1/3 at 4.28 Å, −67; parallel, 0. With each relaxed and with the full k-points, this state lies 416 meV per Mn below parallel spins. The order that is lowest in the list was relaxed too, and ended clearly higher. The list leaves out further states, from −58 up.", "This order ends lower than in the list, after a relaxation that strains the crystal by up to 18.7%.", "Band gap (LDA): none, so it is a metal. Its electrons could fill whole bands, but these overlap the next by at least 1.51 eV. The density of states at the Fermi level, averaged over about 0.1 eV, is 0.23 per eV per atom."]}, "run_times": {"this_calculation": ["LDA single point, 10 runs (spin-polarised): from 1 s (2 atoms, 500 k-points) to 20 s (8 atoms, 512 k-points, light settings) on 4 vCPUs, summing to 60 s.", "LDA relaxation, 5 runs (spin-polarised): from 11 s (4 atoms, 9×9×9 k-mesh, 6 steps) to 23 s (4 atoms, 648 k-points, 11 steps) on 4 vCPUs, summing to 92 s.", "LDA relaxation (4 atoms, 3,888 k-points, spin-polarised, 4 steps): 16 s on 16 vCPUs (AMD EPYC).", "LDA single point with band energies (4 atoms, 3,888 k-points, bands at 356 k-points, spin-polarised): 16 s on 4 vCPUs (AMD EPYC).", "Together these used 15 vCPU-minutes."]}}